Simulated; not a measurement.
{"formula": "Al4V2O9", "space_group": "P-3c1", "property": "surface energy and band edges", "of": {"face": "(1 0 -1 1)", "termination": "O (out of 3 O), with Al (out of Al2V) at 0.48 Å, O (out of 3 O) at 0.80 Å, 2 O (out of 3 O) at 1.27 Å, AlV (out of Al2V) at 1.67 Å, 2 O (out of 3 O) at 2.05 Å and Al2V at 2.49 Å beneath it as cut"}, "method": {"name": "r²SCAN+U (U = 1 eV on V) on a slab", "program": "dft"}, "notes": ["The cut isn't flat, but goes round some atoms.", "The cut breaks 26.6 Al–O (1.86 to 1.99 Å) bonds per nm², for the two new faces together.", "In the slab, the orbitals that have a U started from the crystal's own filling. The free atoms were slightly shaken. The outer ions' other fillings weren't searched, and one may lie lower.", "The slab is bare and stoichiometric. A learned potential (PET-OMat) chose its cut and starting positions, from which r²SCAN+U relaxed it.", "The remaining notes are on the crystal's structure and ground state.", "In our tests on oxides, the gap in r²SCAN with a U missed measured ones by 0.5 eV on average, and was about as often too wide as too narrow.", "r²SCAN+U can choose the wrong magnetic order, or give one to a crystal that really has none."], "caution": "Some of these results are doubtful; see the notes after them.", "structure": {"cell": {"a": 4.873, "c": 13.247}, "sites": [["Al", "4d", "1/3", "2/3", 0.018], ["Al", "4d", "1/3", "2/3", 0.3158], ["V", "4c", 0, 0, 0.1458], ["O", "6f", 0.3191, 0, 0.25], ["O", "12g", 0.027, 0.3766, 0.9185]], "relaxed_in": "r²SCAN+U (U = 1 eV on V)", "starting_structure": "a calculated one from the Alexandria database", "slab": {"atoms": 180, "thickness_A": 12.1, "surface_cell": {"a": 9.75, "b": 14.12, "gamma": 80.1}}}, "values": {"surface_energy_J_per_m2": null, "ionisation_energy_eV": null, "electron_affinity_eV": null}, "ground_state": {"method": "r²SCAN+U", "program": "dft", "energy_above_hull_meV_per_atom": 36, "magnetic_order": "antiferromagnetic"}, "notes_on_the_results": {"notes": ["The slab, or the cell that it's set against, may not have kept the crystal's state of spins and orbitals. So its figures are unreliable, and none is given as a value."], "on_the_method": {"known_error": "None applies, since it gives no value."}}, "run_times": {"this_property": ["The learned potential PET-OMat, first guess at the structure, which DFT may not use (60 atoms): 8 s on 4 vCPUs (Intel Xeon).", "The learned potential PET-OMat, screening and relaxations of candidate slabs, 6 runs: from 9 s (at most 96 atoms) to 7.3 min (at most 200 atoms, 8 faces) on 16 vCPUs, summing to 16 min.", "r²SCAN+U single point, 13 runs (spin-polarised): from 20 s (60 atoms, 30 k-points) to 11 min (120 atoms, 15 k-points, cell with vacuum) on 16 vCPUs (AMD EPYC), summing to 30 min.", "r²SCAN+U single point (120 atoms, 84 k-points, spin-polarised, cell with vacuum): 28 min on 32 vCPUs (AMD EPYC).", "r²SCAN+U relaxation in a fixed cell, 8 runs (spin-polarised): from 2.0 min (60 atoms, 30 k-points, 6 steps) to 28 min (180 atoms, 4 k-points, cell with vacuum, 22 steps) on 16 vCPUs (AMD EPYC), summing to 67 min.", "r²SCAN+U single point with band energies, 2 runs (spin-polarised): 13 s (60 atoms, 18 k-points, bands at 1 k-point) and 5.6 min (120 atoms, 15 k-points, bands at 29 k-points, cell with vacuum) on 16 vCPUs (AMD EPYC).", "HSE06 single point with band energies (60 atoms, 18 k-points, bands at 2 k-points, spin-polarised): 78 s on 32 vCPUs (AMD EPYC).", "HSE06 single point (60 atoms, 6 k-points, spin-polarised, cell with vacuum): 65 min on 16 vCPUs (AMD EPYC).", "Together these used 65 vCPU-hours.", "These runs were for 4 cuts of its faces together."]}}